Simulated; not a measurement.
{"formula": "CsRbMgPb", "space_group": "P2_1/m", "property": "orbital make-up of the electronic states", "method": {"name": "r²SCAN, with Löwdin's projections of the states", "program": "our DFT code", "known_error": "In our tests on 61 crystals, our DFT code and VASP agreed within 0.05 eV on a centre and 1 point on a share nine times in ten, but another choice of orbitals often changes a share by 10 to 60% of itself, and typically moves a centre by 0.1 eV, or by 0.3 for an early metal's d and 0.7 for a metal's p."}, "notes": ["Our DFT code projects the states on free atoms' orbitals, made orthogonal by Löwdin's method, and our own script averages over energy, so counts and shares are approximate.", "A shell's centre is the mean energy of the middle 80% of its filled states, over all its element's atoms, and its marks are the means around their 10% and 90% points. Its count includes its share of the bonds, so a formally empty shell has one too.", "Energies are from the valence-band top, and states are counted down to −17 eV. A shell may have gaps between its marks, so its centre is a mean and needn't be a level. Weight in a distant band can pull a mark far out, and the centre too.", "The shares of the highest filled and the lowest empty state are means over any states that are degenerate with them. Those within 0.3 eV can differ, since a flatter band nearby can outweigh that state.", "The empty d shell of Cs isn't projected on, so the other atoms' shares take in part of that weight.", "These states are calculated without spin–orbit coupling, which would split Cs 5p, Pb 6p and Rb 4p, and could mix or swap the make-up of the band edges.", "The remaining notes are on the crystal's structure and ground state.", "The ground state's two gaps alone don't show whether spin–orbit coupling has inverted the bands.", "Without spin–orbit coupling, the gap in r²SCAN of a compound of Pb, Bi or Po can be far wider than the real one, as it is in PbTe and Bi₂Te₃."], "caution": "Some of these results are doubtful; see the notes after them.", "structure": {"cell": {"a": 7.33, "b": 6.837, "c": 7.726, "beta": 105.79}, "sites": [["Cs", "2e", 0.4561, 0.25, 0.808], ["Rb", "2e", 0.8034, 0.25, 0.4794], ["Mg", "2a", 0, 0, 0], ["Pb", "2e", 0.2335, 0.25, 0.2603]], "relaxed_in": "r²SCAN", "starting_structure": "a calculated one from the Open Quantum Materials Database"}, "values": {"filled_shells": {"Cs 5p": {"electrons_per_atom": 6.0, "centre_eV": -10.09, "lower_mark_eV": -10.2, "upper_mark_eV": -10.0}, "Rb 4p": {"electrons_per_atom": 6.0, "centre_eV": -12.6, "lower_mark_eV": -12.7, "upper_mark_eV": -12.5}, "Pb 6s": {"electrons_per_atom": 1.8, "centre_eV": -7.77, "lower_mark_eV": -7.9, "upper_mark_eV": -6.1}, "Pb 6p": {"electrons_per_atom": 4.0, "centre_eV": -0.69, "lower_mark_eV": -2.3, "upper_mark_eV": -0.1}}, "shares_within_0.3_eV_of_the_valence_band_top_percent": {"Pb 6p": 84, "the rest": 16}, "shares_within_0.3_eV_of_the_conduction_band_bottom_percent": {"Pb 6p": 19, "Pb 6s": 6, "the rest": 75}, "shares_of_the_highest_filled_state_percent": {"Pb 6p": 89, "the rest": 11}, "shares_of_the_lowest_empty_state_percent": {"Pb 6s": 17, "Pb 6p": 17, "the rest": 66}}, "ground_state": {"method": "r²SCAN", "program": "our DFT code", "energy_above_hull_meV_per_atom": 1, "magnetic_order": "none"}, "notes_on_the_results": {"notes": ["The highest energy at which Cs 5p holds most of the states is −9.92 eV, and the next band begins 1.90 eV above that. The highest energy at which Rb 4p holds most of the states is −12.52 eV, and the next band begins 2.20 eV above that.", "The rest of the states lies in shells that aren't named, such as most elements' outer s, or in no orbital, as between the atoms. At the conduction-band bottom it is so large that the named shells are a poor description. Most metals' empty p shells aren't projected on, so their neighbours' counts and shares take in part of that weight."]}, "run_times": {"this_property": ["Our DFT code, r²SCAN single point with density of states (8 atoms, 80 k-points, 8×8×8 k-mesh for the density of states): 26 s on 16 vCPUs (Intel Xeon)."]}}